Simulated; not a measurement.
{"formula": "Fe3Co", "space_group": "P2/m", "property": "optical response and colour of a metal", "method": {"name": "r²SCAN", "program": "dft", "known_error": "In our tests on 21 metals, its reflectance near 633 nm missed the measured one by 4 percentage points in the median, but by 19 to 28 in copper, TiN and AuAl₂, and in an earlier test by 38 in VN."}, "notes": ["The spectrum is that of independent particles, without local fields or spin–orbit coupling. The free electrons' damping isn't calculated, but taken as 0.1 eV. The transitions between bands are smeared by 0.1 eV, and their lifetimes, which would smooth peaks and dips, are left out.", "A reflectance is a flat surface's at normal incidence, and the colour is that of its mirror reflection in daylight. They and ε are means over polarisations. The film is free-standing and has that mean ε, and the sunlight is AM1.5G. The sphere is far smaller than the wavelength, and a value for a range is a mean over photon energy.", "These are the figures of the magnetic order that is given, and can change much with that order. The plasma energy and colour can be far off if the moments are false.", "The lowest plasmon is taken as the first energy at which ε₁ rises through zero with an ε₂ under 2, or under 5 if that zero is sharp. The strongest peak of energy loss can lie far higher.", "The remaining notes are on the crystal's structure and ground state.", "r²SCAN puts the magnetic metals Cr, Fe and Co too low in energy beside many of their compounds, so one that has been made can seem unstable, most of all where that element is among its competing phases.", "r²SCAN can give a metal moments that are too large, or that the real one lacks, and can choose the wrong order."], "caution": "The crystal's structure or ground state is in some doubt; see the notes after the results.", "values": {"unscreened_plasma_energy_of_free_electrons_eV": 6.33, "least_unscreened_plasma_energy_over_polarisations_eV": 6.17, "polarisation_of_plasmon_and_onset": "none, as they are those of the mean ε", "lowest_plasmon_eV": 7.04, "interband_onset_eV": null, "reflectance_percent": {"450 nm": 53, "550 nm": 54, "633 nm": 56, "650 nm": 56}, "permittivity_at_633_nm": {"ε1": -2.5, "ε2": 19}, "interband_ε2": {"0.5 eV": 35, "0.75 eV": 37, "1 eV": 28, "1.25 eV": 23, "1.5 eV": 21, "2 eV": 18, "3 eV": 15, "5 eV": 5.9}, "plasmonic_quality_−ε1/ε2_at_633_nm": 0.13, "colour_CIELAB": {"L*": 78, "a*": 0, "b*": 1, "C*": 1}, "sunlight_absorbed_by_an_opaque_piece_percent": 37, "daylight_through_a_10_nm_film_percent": 23, "width_of_hyperbolic_range_eV": 0.0, "absorption_of_a_small_sphere_in_water_um2_per_um3": {"400 to 700 nm": 15, "700 to 1350 nm": 5.5}, "mean_interband_ε2_from_800_to_2500_nm": 29}, "structure": {"cell": {"a": 2.473, "b": 4.007, "c": 4.708, "beta": 100.41}, "sites": [["Fe", "1a", 0, 0, 0], ["Fe", "2n", 0.2592, 0.5, 0.7492], ["Co", "1g", 0.5, 0, 0.5]], "relaxed_in": "r²SCAN", "starting_structure": "a calculated one from the Alexandria database"}, "ground_state": {"method": "r²SCAN", "program": "dft", "energy_above_hull_meV_per_atom": 29, "magnetic_order": "ferromagnetic"}, "notes_on_the_results": {"notes": ["The free electrons' plasma energy is 6.33 eV (6.5 at 16° from a, 6.3 along b and 6.2 at 26° from c). With the transitions between bands, the lowest plasmon lies at 7.04 eV, where the mean ε₁ rises through zero and ε₂, with the free electrons' part, is 2.2. With such a loss a zero counts only if its width is under a fifth of its energy, and this one's width is 0.98 eV.", "Up to 8 eV, the mean ε₂ of the transitions between bands has a local peak of 6.2 at 7.6 eV. It is already over 1 at 0.3 eV, the lowest energy that is looked at, so no onset is given. A clear window, in which it stays under 1 just above the plasmon, is looked for only where the plasmon lies under 5 eV.", "At 633 nm, depending on the polarisation, the reflectance runs from 53 to 57%, a contrast of 4 points.", "The absorption of a small sphere of it in water has no strong, clear peak between 0.5 and 5 eV, but rises to 81 μm² per μm³ by 5 eV. The sphere's plasmon needs ε₁ near −3.5 and a small ε₂.", "From 1.99 eV to 2.29 eV, ε₁ is negative for one polarisation and positive for another, and that is the widest of several such stretches. But to count as hyperbolic it has to be larger in size than ε₂ in both, and no such range is 0.05 eV wide. Within that stretch it comes nearest at 2.08 eV, where ε is −2.6 + 18i at 45° from a and 0.52 + 19i at 34° from c.", "The remaining notes are on the crystal's structure and ground state.", "Another structure of this formula, one from the Materials Project in space group P4/mmm, lies 24 meV per atom below the crystal."]}, "run_times": {"this_property": ["r²SCAN single point with independent-particle optics (4 atoms, 4,620 k-points, 2,310-point k-mesh for the optics, 76 bands, k·p interpolation between the k-points, spin-polarised): 2.2 min on 16 vCPUs (AMD EPYC)."]}}